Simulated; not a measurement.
{"series": "A free film of a compound in the phase antipolar orthorhombic (Pbca) with (201) faces, 8 layers of cations thick, at its crystal's own lattice, bare", "what_changes": "the compound", "about": "These values are gathered from the members' own records, and the series may have further members that aren't given here. A pair of members is compared in the methods that have both. The methods disagree on it if two put it in opposite orders, each by more than any stated margin, and it's otherwise too close to tell if one is within that margin. Signs are counted likewise. A percentage is null where the mean size is within the margin. Agreement between methods doesn't show that they're right.", "quantities": [{"quantity": "the mean surface energy of its two faces, in J/m²", "methods_and_checks": ["Single points, in VASP unless another code is named, on r²SCAN+rVV10 structures that the learned potential PET-MAD searched, at 0 K with static nuclei. One-shot HSE06 is HSE06's energy and levels on r²SCAN+rVV10's orbitals, without self-consistency. r²SCAN+rVV10's bare surface energies, as means over Wulff shapes, against 17 measured on oxides, nearly all by calorimetry on powders: 28% off on average (our mark is 25%), and 7 are too large in size; the changes between them are 79% off (mark 50%), and 37 of 49 go the right way. This missed our marks. The measurements disagree too: monoclinic ZrO2 has 3.45 J/m² by its heat of solution (Radha et al., 2009), and 1.93 by that of adsorbing water (Drazin and Castro, 2015). r²SCAN+rVV10's shifts of the outer atoms, against 18 from diffraction on TiO2, Al2O3, MgO and ZnO: 64% off on average (our mark is 40%), and 12 are too large in size; 16 of 18 have the right sign. This missed our marks. A search with twice the effort, from another seed, found a lower form, by over 0.02 J/m², in 0 of 40 bare films that keep their phase. The largest gain was 0.00 J/m², or 0% of their mean surface energy. The records give the forms so found, but a film with no such start may have missed as much."], "members": [{"member": "HfO2", "r²SCAN+rVV10": 1.99, "r²SCAN": 1.734, "PBEsol": 1.61, "LDA": 1.853, "one-shot HSE06": 1.597}, {"member": "ZrO2", "r²SCAN+rVV10": 1.764, "r²SCAN": 1.529, "PBEsol": 1.443, "LDA": 1.685, "one-shot HSE06": 1.447}, {"member": "Hf0.5Zr0.5O2", "r²SCAN+rVV10": 1.877, "r²SCAN": 1.631, "PBEsol": 1.527, "LDA": 1.771, "one-shot HSE06": 1.519}], "agreement": {"margin": 0.02, "all methods": {"on_each_member's_sign": {"agree": 3, "disagree": 0}, "on_each_pair's_order": {"agree": 3, "disagree": 0}}, "r²SCAN against r²SCAN+rVV10": {"on_each_member's_sign": {"agree": 3, "disagree": 0}, "on_each_pair's_order": {"agree": 3, "disagree": 0}, "mean_difference": -0.246, "mean_absolute_difference_as_percent_of_the_mean_size": 13.1, "mean_absolute_difference_in_changes_between_members_as_percent_of_their_mean_size": 9.3}, "PBEsol against r²SCAN+rVV10": {"on_each_member's_sign": {"agree": 3, "disagree": 0}, "on_each_pair's_order": {"agree": 3, "disagree": 0}, "mean_difference": -0.35, "mean_absolute_difference_as_percent_of_the_mean_size": 18.7, "mean_absolute_difference_in_changes_between_members_as_percent_of_their_mean_size": 26.1}, "LDA against r²SCAN+rVV10": {"on_each_member's_sign": {"agree": 3, "disagree": 0}, "on_each_pair's_order": {"agree": 3, "disagree": 0}, "mean_difference": -0.107, "mean_absolute_difference_as_percent_of_the_mean_size": 5.7, "mean_absolute_difference_in_changes_between_members_as_percent_of_their_mean_size": 25.7}, "one-shot HSE06 against r²SCAN+rVV10": {"on_each_member's_sign": {"agree": 3, "disagree": 0}, "on_each_pair's_order": {"agree": 3, "disagree": 0}, "mean_difference": -0.356, "mean_absolute_difference_as_percent_of_the_mean_size": 19.0, "mean_absolute_difference_in_changes_between_members_as_percent_of_their_mean_size": 33.6}}}, {"quantity": "the film's energy over the compound's usual crystal, in meV per cation", "methods_and_checks": ["Single points, in VASP unless another code is named, on r²SCAN+rVV10 structures that the learned potential PET-MAD searched, at 0 K with static nuclei. One-shot HSE06 is HSE06's energy and levels on r²SCAN+rVV10's orbitals, without self-consistency. r²SCAN+rVV10's bare surface energies, as means over Wulff shapes, against 17 measured on oxides, nearly all by calorimetry on powders: 28% off on average (our mark is 25%), and 7 are too large in size; the changes between them are 79% off (mark 50%), and 37 of 49 go the right way. This missed our marks. The measurements disagree too: monoclinic ZrO2 has 3.45 J/m² by its heat of solution (Radha et al., 2009), and 1.93 by that of adsorbing water (Drazin and Castro, 2015). r²SCAN+rVV10's shifts of the outer atoms, against 18 from diffraction on TiO2, Al2O3, MgO and ZnO: 64% off on average (our mark is 40%), and 12 are too large in size; 16 of 18 have the right sign. This missed our marks. A search with twice the effort, from another seed, found a lower form, by over 0.02 J/m², in 0 of 40 bare films that keep their phase. The largest gain was 0.00 J/m², or 0% of their mean surface energy. The records give the forms so found, but a film with no such start may have missed as much."], "members": [{"member": "HfO2", "r²SCAN+rVV10": 598.2, "r²SCAN": 544.4, "PBEsol": 507.0, "LDA": 563.6, "one-shot HSE06": 517.8}, {"member": "ZrO2", "r²SCAN+rVV10": 539.4, "r²SCAN": 489.1, "PBEsol": 465.0, "LDA": 521.5, "one-shot HSE06": 479.6}, {"member": "Hf0.5Zr0.5O2", "r²SCAN+rVV10": 568.1, "r²SCAN": 515.8, "PBEsol": 485.6, "LDA": 542.4, "one-shot HSE06": 497.0}], "agreement": {"margin": 3.0, "all methods": {"on_each_member's_sign": {"agree": 3, "disagree": 0}, "on_each_pair's_order": {"agree": 3, "disagree": 0}}, "r²SCAN against r²SCAN+rVV10": {"on_each_member's_sign": {"agree": 3, "disagree": 0}, "on_each_pair's_order": {"agree": 3, "disagree": 0}, "mean_difference": -52.1, "mean_absolute_difference_as_percent_of_the_mean_size": 9.2, "mean_absolute_difference_in_changes_between_members_as_percent_of_their_mean_size": 6.0}, "PBEsol against r²SCAN+rVV10": {"on_each_member's_sign": {"agree": 3, "disagree": 0}, "on_each_pair's_order": {"agree": 3, "disagree": 0}, "mean_difference": -82.7, "mean_absolute_difference_as_percent_of_the_mean_size": 14.5, "mean_absolute_difference_in_changes_between_members_as_percent_of_their_mean_size": 28.6}, "LDA against r²SCAN+rVV10": {"on_each_member's_sign": {"agree": 3, "disagree": 0}, "on_each_pair's_order": {"agree": 3, "disagree": 0}, "mean_difference": -26.1, "mean_absolute_difference_as_percent_of_the_mean_size": 4.6, "mean_absolute_difference_in_changes_between_members_as_percent_of_their_mean_size": 28.4}, "one-shot HSE06 against r²SCAN+rVV10": {"on_each_member's_sign": {"agree": 3, "disagree": 0}, "on_each_pair's_order": {"agree": 3, "disagree": 0}, "mean_difference": -70.4, "mean_absolute_difference_as_percent_of_the_mean_size": 12.4, "mean_absolute_difference_in_changes_between_members_as_percent_of_their_mean_size": 35.0}}}, {"quantity": "the film's gap, in eV", "methods_and_checks": ["Single points, in VASP unless another code is named, on r²SCAN+rVV10 structures that the learned potential PET-MAD searched, at 0 K with static nuclei. One-shot HSE06 is HSE06's energy and levels on r²SCAN+rVV10's orbitals, without self-consistency. The crystals' ionisation energies in HSE06, one-shot or self-consistent, against 9 from photoemission on oxides and GaN: 7% off on average (our mark is 10%), and 3 are too large in size; the changes between them are 71% off (mark 50%), and 24 of 27 go the right way. This missed our marks. A search with twice the effort, from another seed, found a lower form, by over 0.02 J/m², in 0 of 40 bare films that keep their phase. The largest gain was 0.00 J/m², or 0% of their mean surface energy. The records give the forms so found, but a film with no such start may have missed as much. One-shot gaps are wider than self-consistent ones by 10% in TiO2, 32% in CeO2, and within 5% of them in our other compounds that had both."], "members": [{"member": "HfO2", "r²SCAN+rVV10": 4.23, "one-shot HSE06": 5.27}, {"member": "ZrO2", "r²SCAN+rVV10": 4.04, "one-shot HSE06": 5.22}, {"member": "Hf0.5Zr0.5O2", "r²SCAN+rVV10": 4.09, "one-shot HSE06": 5.28}], "agreement": {"margin": 0.05, "one-shot HSE06 against r²SCAN+rVV10": {"on_each_member's_sign": {"agree": 3, "disagree": 0}, "on_each_pair's_order": {"agree": 0, "disagree": 0, "too_close_to_tell": 3}, "mean_difference": 1.14, "mean_absolute_difference_as_percent_of_the_mean_size": 27.6, "mean_absolute_difference_in_changes_between_members_as_percent_of_their_mean_size": 78.9}}}, {"quantity": "the crystal's ionisation energy through the film's faces, as their mean, in eV", "methods_and_checks": ["Single points, in VASP unless another code is named, on r²SCAN+rVV10 structures that the learned potential PET-MAD searched, at 0 K with static nuclei. One-shot HSE06 is HSE06's energy and levels on r²SCAN+rVV10's orbitals, without self-consistency. The crystals' ionisation energies in HSE06, one-shot or self-consistent, against 9 from photoemission on oxides and GaN: 7% off on average (our mark is 10%), and 3 are too large in size; the changes between them are 71% off (mark 50%), and 24 of 27 go the right way. This missed our marks. A search with twice the effort, from another seed, found a lower form, by over 0.02 J/m², in 0 of 40 bare films that keep their phase. The largest gain was 0.00 J/m², or 0% of their mean surface energy. The records give the forms so found, but a film with no such start may have missed as much. One-shot gaps are wider than self-consistent ones by 10% in TiO2, 32% in CeO2, and within 5% of them in our other compounds that had both."], "members": [{"member": "HfO2", "r²SCAN+rVV10": 6.53, "one-shot HSE06": 7.28}, {"member": "ZrO2", "r²SCAN+rVV10": 6.41, "one-shot HSE06": 7.17}, {"member": "Hf0.5Zr0.5O2", "r²SCAN+rVV10": 6.49, "one-shot HSE06": 7.24}], "agreement": {"margin": 0.05, "one-shot HSE06 against r²SCAN+rVV10": {"on_each_member's_sign": {"agree": 3, "disagree": 0}, "on_each_pair's_order": {"agree": 2, "disagree": 0, "too_close_to_tell": 1}, "mean_difference": 0.753, "mean_absolute_difference_as_percent_of_the_mean_size": 11.6, "mean_absolute_difference_in_changes_between_members_as_percent_of_their_mean_size": 8.3}}}, {"quantity": "the mean surface stress, in N/m", "methods_and_checks": ["Single points, in VASP unless another code is named, on r²SCAN+rVV10 structures that the learned potential PET-MAD searched, at 0 K with static nuclei. One-shot HSE06 is HSE06's energy and levels on r²SCAN+rVV10's orbitals, without self-consistency. It hasn't been checked against measurements. A search with twice the effort, from another seed, found a lower form, by over 0.02 J/m², in 0 of 40 bare films that keep their phase. The largest gain was 0.00 J/m², or 0% of their mean surface energy. The records give the forms so found, but a film with no such start may have missed as much."], "members": [{"member": "HfO2", "r²SCAN+rVV10": 3.29}, {"member": "ZrO2", "r²SCAN+rVV10": 3.02}, {"member": "Hf0.5Zr0.5O2", "r²SCAN+rVV10": 3.21}]}]}